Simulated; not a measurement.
{"series": "Ions by the loss of X from CClX3, in the gas", "what_changes": "the ligand X", "about": "These values are gathered from the members' own records, and the series may have further members that aren't given here. A pair of members is compared in the methods that have both. The methods disagree on it if two put it in opposite orders, each by more than any stated margin, and it's otherwise too close to tell if one is within that margin. Signs are counted likewise. A percentage is null where the mean size is within the margin. Agreement between methods doesn't show that they're right.", "quantities": [{"quantity": "the threshold at 0 K of dissociative attachment, with the electron on what is lost, in eV", "methods_and_checks": ["A threshold is the least energy that an electron has to bring for the parts at rest, with no barrier or resonance calculated, and a negative one means that the step gives out energy. Single points in PySCF, in a triple-zeta basis with diffuse functions (quadruple zeta for CCSD(T)), on ωB97X-D3(BJ) structures, with a shared spin–orbit shift and, unless the value is vertical, zero-point energy. A member may never have been made. Each ion has the lowest form that any start reached. Other isomers weren't searched for, and may lie lower. Thresholds of attachment aren't checked against measurements."], "members": [{"member": "e⁻ + CH3Cl → CH2Cl + H⁻ (X = H)", "ωB97M-V": 3.43, "PBE0-D3(BJ)": 3.46, "r²SCAN-D4": 3.29, "B2GP-PLYP-D3(BJ)": 3.61, "CCSD(T)": 3.49}, {"member": "e⁻ + CF3Cl → CF2Cl + F⁻ (X = F)", "ωB97M-V": 1.96, "PBE0-D3(BJ)": 1.87, "r²SCAN-D4": 1.8, "B2GP-PLYP-D3(BJ)": 1.77, "CCSD(T)": 1.91}, {"member": "e⁻ + CClBr3 → CClBr2 + Br⁻ (X = Br)", "ωB97M-V": -1.02, "PBE0-D3(BJ)": -1.11, "r²SCAN-D4": -1.24, "B2GP-PLYP-D3(BJ)": -1.01, "CCSD(T)": -1.0}, {"member": "e⁻ + CClI3 → CClI2 + I⁻ (X = I)", "ωB97M-V": -1.38, "PBE0-D3(BJ)": -1.46, "r²SCAN-D4": -1.65, "B2GP-PLYP-D3(BJ)": -1.27, "CCSD(T)": -1.36}], "agreement": {"margin": 0.05, "all methods": {"on_each_member's_sign": {"agree": 4, "disagree": 0}, "on_each_pair's_order": {"agree": 6, "disagree": 0}}, "PBE0-D3(BJ) against ωB97M-V": {"on_each_member's_sign": {"agree": 4, "disagree": 0}, "on_each_pair's_order": {"agree": 6, "disagree": 0}, "mean_difference": -0.0575, "mean_absolute_difference_as_percent_of_the_mean_size": 3.7, "mean_absolute_difference_in_changes_between_members_as_percent_of_their_mean_size": 2.1}, "r²SCAN-D4 against ωB97M-V": {"on_each_member's_sign": {"agree": 4, "disagree": 0}, "on_each_pair's_order": {"agree": 6, "disagree": 0}, "mean_difference": -0.198, "mean_absolute_difference_as_percent_of_the_mean_size": 10.1, "mean_absolute_difference_in_changes_between_members_as_percent_of_their_mean_size": 2.6}, "B2GP-PLYP-D3(BJ) against ωB97M-V": {"on_each_member's_sign": {"agree": 4, "disagree": 0}, "on_each_pair's_order": {"agree": 6, "disagree": 0}, "mean_difference": 0.0275, "mean_absolute_difference_as_percent_of_the_mean_size": 6.3, "mean_absolute_difference_in_changes_between_members_as_percent_of_their_mean_size": 7.0}, "CCSD(T) against ωB97M-V": {"on_each_member's_sign": {"agree": 4, "disagree": 0}, "on_each_pair's_order": {"agree": 6, "disagree": 0}, "mean_difference": 0.0125, "mean_absolute_difference_as_percent_of_the_mean_size": 1.9, "mean_absolute_difference_in_changes_between_members_as_percent_of_their_mean_size": 1.9}}}, {"quantity": "the threshold at 0 K of dissociative ionisation, in eV", "methods_and_checks": ["A threshold is the least energy that an electron has to bring for the parts at rest, with no barrier or resonance calculated, and a negative one means that the step gives out energy. Single points in PySCF, in a triple-zeta basis with diffuse functions (quadruple zeta for CCSD(T)), on ωB97X-D3(BJ) structures, with a shared spin–orbit shift and, unless the value is vertical, zero-point energy. A member may never have been made. Each ion has the lowest form that any start reached. Other isomers weren't searched for, and may lie lower. The check that follows covers only the members that are marked as within it. On 16 measured thresholds of dissociative ionisation (of halomethanes, three hydrides and three carbonyls), ωB97M-V is off by a mean of 0.25 eV (2.1%), which passes the limit of 3% that was set beforehand, as do its trends."], "members": [{"member": "e⁻ + CH3Cl → CH2Cl⁺ + H + 2 e⁻ (X = H)", "note": "It's within the check.", "ωB97M-V": 12.86, "PBE0-D3(BJ)": 12.9, "r²SCAN-D4": 12.91, "B2GP-PLYP-D3(BJ)": 12.83, "CCSD(T)": 12.91}, {"member": "e⁻ + CF3Cl → CF2Cl⁺ + F + 2 e⁻ (X = F)", "note": "It's within the check.", "ωB97M-V": 13.67, "PBE0-D3(BJ)": 13.63, "r²SCAN-D4": 13.65, "B2GP-PLYP-D3(BJ)": 13.63, "CCSD(T)": 13.75}, {"member": "e⁻ + CClBr3 → CClBr2⁺ + Br + 2 e⁻ (X = Br)", "note": "It's within the check.", "ωB97M-V": 10.05, "PBE0-D3(BJ)": 10.05, "r²SCAN-D4": 9.96, "B2GP-PLYP-D3(BJ)": 10.05, "CCSD(T)": 10.16}, {"member": "e⁻ + CClI3 → CClI2⁺ + I + 2 e⁻ (X = I)", "note": "It's within the check.", "ωB97M-V": 9.19, "PBE0-D3(BJ)": 9.15, "r²SCAN-D4": 8.96, "B2GP-PLYP-D3(BJ)": 9.18, "CCSD(T)": 9.19}], "agreement": {"margin": 0.05, "all methods": {"on_each_member's_sign": {"agree": 4, "disagree": 0}, "on_each_pair's_order": {"agree": 6, "disagree": 0}}, "PBE0-D3(BJ) against ωB97M-V": {"on_each_member's_sign": {"agree": 4, "disagree": 0}, "on_each_pair's_order": {"agree": 6, "disagree": 0}, "mean_difference": -0.01, "mean_absolute_difference_as_percent_of_the_mean_size": 0.3, "mean_absolute_difference_in_changes_between_members_as_percent_of_their_mean_size": 1.7}, "r²SCAN-D4 against ωB97M-V": {"on_each_member's_sign": {"agree": 4, "disagree": 0}, "on_each_pair's_order": {"agree": 6, "disagree": 0}, "mean_difference": -0.0725, "mean_absolute_difference_as_percent_of_the_mean_size": 0.9, "mean_absolute_difference_in_changes_between_members_as_percent_of_their_mean_size": 5.6}, "B2GP-PLYP-D3(BJ) against ωB97M-V": {"on_each_member's_sign": {"agree": 4, "disagree": 0}, "on_each_pair's_order": {"agree": 6, "disagree": 0}, "mean_difference": -0.02, "mean_absolute_difference_as_percent_of_the_mean_size": 0.2, "mean_absolute_difference_in_changes_between_members_as_percent_of_their_mean_size": 0.9}, "CCSD(T) against ωB97M-V": {"on_each_member's_sign": {"agree": 4, "disagree": 0}, "on_each_pair's_order": {"agree": 6, "disagree": 0}, "mean_difference": 0.06, "mean_absolute_difference_as_percent_of_the_mean_size": 0.5, "mean_absolute_difference_in_changes_between_members_as_percent_of_their_mean_size": 2.2}}}, {"quantity": "the threshold at 0 K of dissociative attachment, with the electron on what remains, in eV", "methods_and_checks": ["A threshold is the least energy that an electron has to bring for the parts at rest, with no barrier or resonance calculated, and a negative one means that the step gives out energy. Single points in PySCF, in a triple-zeta basis with diffuse functions (quadruple zeta for CCSD(T)), on ωB97X-D3(BJ) structures, with a shared spin–orbit shift and, unless the value is vertical, zero-point energy. A member may never have been made. Each ion has the lowest form that any start reached. Other isomers weren't searched for, and may lie lower. Thresholds of attachment aren't checked against measurements."], "members": [{"member": "e⁻ + CH3Cl → CH2Cl⁻ + H (X = H)", "ωB97M-V": 3.53, "PBE0-D3(BJ)": 3.56, "r²SCAN-D4": 3.52, "B2GP-PLYP-D3(BJ)": 3.56, "CCSD(T)": 3.55}, {"member": "e⁻ + CF3Cl → CF2Cl⁻ + F (X = F)", "ωB97M-V": 3.21, "PBE0-D3(BJ)": 3.29, "r²SCAN-D4": 3.21, "B2GP-PLYP-D3(BJ)": 3.18, "CCSD(T)": 3.21}, {"member": "e⁻ + CClBr3 → CClBr2⁻ + Br (X = Br)", "ωB97M-V": 0.01, "PBE0-D3(BJ)": 0.1, "r²SCAN-D4": -0.06, "B2GP-PLYP-D3(BJ)": 0.07, "CCSD(T)": -0.03}, {"member": "e⁻ + CClI3 → CClI2⁻ + I (X = I)", "ωB97M-V": -0.73, "PBE0-D3(BJ)": -0.68, "r²SCAN-D4": -0.92, "B2GP-PLYP-D3(BJ)": -0.6, "CCSD(T)": -0.79}], "agreement": {"margin": 0.05, "all methods": {"on_each_member's_sign": {"agree": 3, "disagree": 1}, "on_each_pair's_order": {"agree": 6, "disagree": 0}}, "PBE0-D3(BJ) against ωB97M-V": {"on_each_member's_sign": {"agree": 3, "disagree": 0, "too_close_to_tell": 1}, "on_each_pair's_order": {"agree": 6, "disagree": 0}, "mean_difference": 0.0625, "mean_absolute_difference_as_percent_of_the_mean_size": 3.3, "mean_absolute_difference_in_changes_between_members_as_percent_of_their_mean_size": 1.3}, "r²SCAN-D4 against ωB97M-V": {"on_each_member's_sign": {"agree": 3, "disagree": 0, "too_close_to_tell": 1}, "on_each_pair's_order": {"agree": 6, "disagree": 0}, "mean_difference": -0.0675, "mean_absolute_difference_as_percent_of_the_mean_size": 3.6, "mean_absolute_difference_in_changes_between_members_as_percent_of_their_mean_size": 3.9}, "B2GP-PLYP-D3(BJ) against ωB97M-V": {"on_each_member's_sign": {"agree": 3, "disagree": 0, "too_close_to_tell": 1}, "on_each_pair's_order": {"agree": 6, "disagree": 0}, "mean_difference": 0.0475, "mean_absolute_difference_as_percent_of_the_mean_size": 3.3, "mean_absolute_difference_in_changes_between_members_as_percent_of_their_mean_size": 3.2}, "CCSD(T) against ωB97M-V": {"on_each_member's_sign": {"agree": 3, "disagree": 0, "too_close_to_tell": 1}, "on_each_pair's_order": {"agree": 6, "disagree": 0}, "mean_difference": -0.02, "mean_absolute_difference_as_percent_of_the_mean_size": 1.6, "mean_absolute_difference_in_changes_between_members_as_percent_of_their_mean_size": 1.8}}}]}